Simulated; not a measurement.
{"reaction": "TaF4(OEt) → TaHF4 + MeCHO", "what": "β-Hydride elimination from OEt in ethoxotetrafluorotantalum, in the gas", "ligands": {"OEt": "ethoxo"}, "about": "Each species is calculated as one uncharged molecule in vacuum, in its lowest form found, whatever its form in a real solid, liquid or vapour. Molecules are chosen to fill series, and some have never been made.", "series": ["β-Hydride elimination from X in TaF4X, in the gas", "β-Hydride elimination from OEt in Ta(OEt)Z4, in the gas"], "method": {"program": "The DFT code, in Gaussian basis sets, with all electrons and scalar relativity (X2C).", "structures": "Shapes, conformers and spins were searched with the learned potential OrbMol-v2. The lowest few of each spin were then relaxed in PBE0-D3(BJ), which also gave the harmonic vibrations. That used x2c-TZVPPall on C and H, and the energies' basis on other atoms.", "energies": "Single points on those structures, each with a search for lower electronic states, in x2c-TZVPPall (quadruple zeta from K on) with added diffuse functions, and with no counterpoise correction. Open shells are unrestricted, and so is a singlet where that lowers it. Each species has the spin that is lowest in ωB97M-V, which is the main method. ωB97M(2) is a double hybrid.", "CCSD(T)": "On restricted Hartree–Fock orbitals, in x2c-TZVPPall, plus MP2's change on going to x2c-QZVPPall with added diffuse functions. Hf to Hg instead have cc-pwCVTZ-PP and cc-pwCVQZ-PP, with core potentials. The valence is correlated, with any shells just under it, and the rest is frozen. It isn't extrapolated to a complete basis.", "thermal_terms": "An ideal gas at 1 bar, of rigid rotors with PBE0-D3(BJ)'s unscaled harmonic vibrations. The entropy of modes under about 100 cm⁻¹ is damped by Grimme's formula. Only one conformer counts, so entropies and free energies of floppy molecules are rough. All the methods share these terms, and the spin–orbit shift.", "charges_and_bond_orders": "Intrinsic charges and spin populations come from the DFT code's own form of intrinsic atomic orbitals, and bond orders are Wiberg–Mayer indices in similar orbitals.", "spin_orbit_coupling": "Its shift is that of self-consistent two-component PBE0, in a triple-zeta basis with spin–orbit core potentials on heavy atoms. A light degenerate radical has its first-order lowering instead, and a free F, Cl or Br atom has its hydride's shift plus that lowering (an atom's from the DFT code's built-in PBE atom)."}, "check_against_measurements": "This kind of step is unchecked, as the check had no such case. On 16 measured enthalpies of reductive elimination (of H2, CH4, SiH4 or a halogen, mostly from groups 13 and 14), ωB97M-V is off by a mean of 11 kJ/mol (3.7%), and passes the marks that were set beforehand.", "check_of_the_search": "Of 139 random reactions that were searched again, with 2.5 times the effort and other random starts, 0 of 263 species and 2 of 32 saddles came out over 4 kJ/mol lower. The largest fall in a barrier was 41 kJ/mol (13%). The reaction enthalpies moved by a mean of 0.1 kJ/mol (0.04%). That leaves out 1 whose repeat hadn't ended.", "products_less_reactants": {"enthalpy_at_298_K_kJ_per_mol": {"ωB97M-V": 224.9, "PBE0-D3(BJ)": 231.1, "r²SCAN-D4": 233.0, "ωB97M(2)": 229.9, "CCSD(T)": 235.2}, "agreement": "The 5 values agree on its sign. They span 10 kJ/mol, or 5% of ωB97M-V's.", "its_parts_kJ_per_mol": {"ωB97M-V electronic energy": 244.0, "spin–orbit shift": -0.6, "PBE0-D3(BJ) zero-point energy": -19.3, "heating to 298 K": 0.7}, "PBE0-D3(BJ)_entropy_at_298_K_J_per_mol_K": 160, "ωB97M-V_Gibbs_energy_at_1_bar_kJ_per_mol": {"298 K": 177, "500 K": 142, "700 K": 106}, "D3(BJ)_dispersion's_part_of_PBE0's_value_kJ_per_mol": 8.3}, "barrier": {"path": "One step, in the reactant's spin, in which a hydrogen moves from the ligand's β carbon to the centre, through a four-membered ring. No other mechanism was searched, and one may be faster.", "search": "It's the lowest found in 16 tries with the learned potential OrbMol-v2, refined in PBE0-D3(BJ). Only the potential's own saddle, which lies close by, was followed downhill to both sides.", "check_against_measurements": "This reaction counts as unchecked, as the check had too few cases like it. A check on 9 measured activation energies (of β-hydride elimination from alkyls of B, Al and Ga, and of the decay of SiH4, Si2H6 and GeH4) missed its marks, as only 5 gave a saddle in PBE0. With ωB97M-V added for such saddles, 9 of the same cases give one, and ωB97M-V is off by a mean of 10 kJ/mol (6.3%), and most on Si2H6, whose saddle lies under its products. Its changes between like molecules are 83% off, and too few are clear for a verdict.", "notes": ["In enthalpy the saddle lies below the separate products, so parting those takes more than this barrier."], "from_the_separate_reactants_to_the_saddle_without_tunnelling": {"enthalpy_at_298_K_kJ_per_mol": {"ωB97M-V": 181.8, "PBE0-D3(BJ)": 191.6, "r²SCAN-D4": 185.5, "ωB97M(2)": 185.4, "CCSD(T)": 192.3}, "agreement": "The 5 values agree on its sign. They span 11 kJ/mol, or 6% of ωB97M-V's.", "its_parts_kJ_per_mol": {"ωB97M-V electronic energy": 197.5, "spin–orbit shift": 0.1, "PBE0-D3(BJ) zero-point energy": -14.6, "heating to 298 K": -1.3}, "PBE0-D3(BJ)_entropy_at_298_K_J_per_mol_K": -11, "ωB97M-V_Gibbs_energy_at_1_bar_kJ_per_mol": {"298 K": 185, "500 K": 186, "700 K": 186}, "D3(BJ)_dispersion's_part_of_PBE0's_value_kJ_per_mol": -1.3}, "saddle_in_PBE0-D3(BJ)": {"imaginary_wavenumber_cm⁻¹": 147, "breaking": [{"bond": "C–H", "length_Å": 2.151, "order": 0.09}, {"bond": "Ta–O", "length_Å": 2.213, "order": 0.35}], "forming": [{"bond": "Ta–H", "length_Å": 1.816, "order": 0.68}], "moving_hydrogen's_intrinsic_charge_e": -0.3, "centre's_intrinsic_charge_e": 2.03, "atoms_Å": "Ta 0.000 0.000 0.000; F 0.892 -0.996 -1.309; F 1.229 0.338 1.333; F 0.262 1.667 -0.812; F -0.731 -1.450 0.946; C -3.564 0.894 -1.632; C -2.659 -0.096 -1.021; O -1.567 -0.400 -1.510; H -3.928 1.571 -0.857; H -4.440 0.359 -2.014; H -3.075 1.442 -2.433; H -1.523 0.810 0.566; H -3.032 -0.655 -0.152"}}, "rates": {"method": "Transition-state theory for this one path, with no tunnelling or recrossing. It's capped where the step or its reverse would outrun the collisions of hard spheres 5 Å across. It's the forward rate alone, in the high-pressure limit, so a small molecule at a reactor's pressure can be far slower, and a surface far faster. The rates aren't checked against measurements, and an error of 10 kJ/mol changes one 8-fold at 300 °C. The methods share their entropies, whose error can be tenfold too, and isn't in the spread.", "200 °C": {"log10_of_the_rate_per_s": {"ωB97M-V": -7.5, "PBE0-D3(BJ)": -8.6, "r²SCAN-D4": -7.9, "ωB97M(2)": -7.9, "CCSD(T)": -8.7}, "spread_across_methods_in_powers_of_ten": 1.2, "in_ωB97M-V": {"set_by": "the saddle", "ΔH_kJ_per_mol": 181, "log10_of_the_prefactor_of_exp(−ΔH/RT)_per_s": 12.5}}, "300 °C": {"log10_of_the_rate_per_s": {"ωB97M-V": -3.9, "PBE0-D3(BJ)": -4.8, "r²SCAN-D4": -4.2, "ωB97M(2)": -4.2, "CCSD(T)": -4.8}, "spread_across_methods_in_powers_of_ten": 1.0, "in_ωB97M-V": {"set_by": "the saddle", "ΔH_kJ_per_mol": 181, "log10_of_the_prefactor_of_exp(−ΔH/RT)_per_s": 12.6}}, "400 °C": {"log10_of_the_rate_per_s": {"ωB97M-V": -1.3, "PBE0-D3(BJ)": -2.1, "r²SCAN-D4": -1.6, "ωB97M(2)": -1.6, "CCSD(T)": -2.1}, "spread_across_methods_in_powers_of_ten": 0.8, "in_ωB97M-V": {"set_by": "the saddle", "ΔH_kJ_per_mol": 181, "log10_of_the_prefactor_of_exp(−ΔH/RT)_per_s": 12.7}}}, "species": [{"species": "TaF4(OEt)", "name": "ethoxotetrafluorotantalum", "formula": "C2H5F4OTa", "spin": "singlet", "starts_relaxed": {"by the learned potential": 32, "by DFT, until clearly higher": 4}, "in_PBE0-D3(BJ)": {"bonds_to_the_centre": [{"ligand": "F", "count": 2, "distances_Å": {"Ta–F": 1.881}, "bond_order": 0.78, "relaxed_force_constant_N_per_m": 429, "ligand's_intrinsic_charge_e": -0.49}, {"ligand": "F", "count": 2, "distances_Å": {"Ta–F": 1.859}, "bond_order": 0.81, "relaxed_force_constant_N_per_m": 447, "ligand's_intrinsic_charge_e": -0.47}, {"ligand": "OEt", "count": 1, "distances_Å": {"Ta–O": 1.832}, "bond_order": 1.13, "relaxed_force_constant_N_per_m": 439, "ligand's_intrinsic_charge_e": -0.23}], "angles_degrees": {"F–Ta–F": [88, 89, 128, 172], "F–Ta–O": [92, 96, 116]}, "centre's_charge_e": {"intrinsic": 2.16, "Bader": 3.19}, "dipole_moment_D": 3.86, "highest_filled_level_eV": -9.77, "orbital_gap_eV": 8.01, "zero_point_energy_kJ_per_mol": 208.3, "entropy_at_298_K_J_per_mol_K": 442, "strongest_harmonic_infrared_bands_[cm⁻¹,km/mol]": [[633, 91], [646, 196], [686, 180], [709, 101], [1144, 378]], "atoms_Å": "Ta 0.000 0.000 0.000; F 0.524 -1.174 -1.373; F -0.276 1.207 1.427; F 0.891 1.371 -0.883; F 0.702 -1.192 1.240; C -3.581 1.350 -0.957; C -3.076 0.357 0.056; O -1.798 -0.138 -0.324; H -4.572 1.699 -0.663; H -3.654 0.895 -1.945; H -2.919 2.216 -1.016; H -2.980 0.809 1.047; H -3.738 -0.509 0.131"}}, {"species": "TaHF4", "name": "tetrafluorohydridotantalum", "formula": "HF4Ta", "spin": "singlet", "starts_relaxed": {"by the learned potential": 16, "by DFT, until clearly higher": 3}, "in_PBE0-D3(BJ)": {"bonds_to_the_centre": [{"ligand": "H", "count": 1, "distances_Å": {"Ta–H": 1.739}, "bond_order": 0.87, "relaxed_force_constant_N_per_m": 226, "ligand's_intrinsic_charge_e": -0.2}, {"ligand": "F", "count": 2, "distances_Å": {"Ta–F": 1.866}, "bond_order": 0.83, "relaxed_force_constant_N_per_m": 464, "ligand's_intrinsic_charge_e": -0.46}, {"ligand": "F", "count": 2, "distances_Å": {"Ta–F": 1.841}, "bond_order": 0.87, "relaxed_force_constant_N_per_m": 496, "ligand's_intrinsic_charge_e": -0.44}], "angles_degrees": {"F–Ta–F": [93, 126, 166], "F–Ta–H": [83, 117]}, "centre's_charge_e": {"intrinsic": 2.01, "Bader": 3.01}, "dipole_moment_D": 0.17, "highest_filled_level_eV": -10.06, "orbital_gap_eV": 7.68, "zero_point_energy_kJ_per_mol": 43.2, "entropy_at_298_K_J_per_mol_K": 340, "strongest_harmonic_infrared_bands_[cm⁻¹,km/mol]": [[223, 20], [669, 298], [733, 31], [757, 193], [1976, 124]], "atoms_Å": "Ta 0.000 0.000 0.000; H -0.518 0.851 -1.426; F -0.108 1.696 0.771; F -1.320 -0.689 1.082; F 1.815 -0.125 0.281; F -0.030 -1.471 -1.148"}}, {"species": "MeCHO", "name": "acetaldehyde", "formula": "C2H4O", "smiles": "CC=O", "spin": "singlet"}], "run_times": ["search over shapes, conformers and spins, with the learned potential OrbMol-v2, 3 runs (6 to 13 atoms): 14 to 58 s each on 4 vCPUs (AMD EPYC).", "PBE0-D3(BJ) relaxations and vibrations, in the DFT code (13 atoms): 424 s on 8 vCPUs (AMD EPYC).", "single points in four functionals, with PBE0's charges and bond orders, in the DFT code, 2 runs (13 atoms): 124 to 163 s each on 8 vCPUs (AMD EPYC).", "PBE0-D3(BJ) relaxations and vibrations, in the DFT code, 2 runs (6 to 7 atoms): 23 to 268 s each on 4 vCPUs (AMD EPYC).", "single points in four functionals, with PBE0's charges and bond orders, in the DFT code, 2 runs (6 to 7 atoms): 18 to 64 s each on 4 vCPUs (AMD EPYC).", "PBE0 single points without and with spin–orbit coupling, in the DFT code, 4 runs (6 to 13 atoms): 4 to 19 s each on 4 vCPUs (AMD EPYC).", "CCSD(T) in a triple-zeta basis, and MP2 in a quadruple-zeta one, in the DFT code, 2 runs (13 atoms): 400 to 418 s each on 16 vCPUs (Intel Xeon).", "CCSD(T) in a triple-zeta basis, and MP2 in a quadruple-zeta one, in the DFT code (6 atoms): 41 s on 8 vCPUs (AMD EPYC).", "CCSD(T) in a triple-zeta basis, and MP2 in a quadruple-zeta one, in the DFT code (7 atoms): 10 s on 4 vCPUs (AMD EPYC).", "search for the saddle point, with the learned potential OrbMol-v2 (13 atoms): 161 s on 4 vCPUs (AMD EPYC).", "PBE0-D3(BJ) saddle search and vibrations, in the DFT code (13 atoms): 155 s on 8 vCPUs (AMD EPYC)."]}